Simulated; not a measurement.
{"formula": "ScTi2N2", "space_group": "Immm", "property": "vacancy", "of": {"defect": "N vacancy", "charge": 0}, "method": {"name": "r²SCAN supercell, relaxed in a fixed cell", "program": "dft", "known_error": "In 25 pure metals the vacancy's energy was 0.3 eV from the measured one on average and up to 1.1 eV off; no alloy or metallic compound was checked, and of magnetic compounds only two oxides, whose O vacancies were 0.3 and 0.9 eV too high."}, "notes": ["It is in a supercell of 75 atoms that repeats every 9.6 Å.", "In the compound the chemical potential of N is at most its element's, and wherever it is lower, the vacancy costs less by as much."], "values": {"formation_energy_with_its_atom_put_in_its_element_eV": 4.63, "the_same_with_no_atom_moved_eV": 4.83, "element_as": "N₂ molecules", "change_of_net_moment_muB": 0.0}, "structure": {"cell": {"a": 3.111, "b": 4.126, "c": 9.604}, "sites": [["Sc", "2a", 0, 0, 0], ["Ti", "4i", 0, 0, 0.3107], ["N", "4j", 0.5, 0, 0.1678]], "relaxed_in": "r²SCAN", "starting_structure": "a calculated one from the Alexandria database"}, "ground_state": {"method": "r²SCAN", "program": "dft", "energy_above_hull_meV_per_atom": 49, "magnetic_order": "none"}, "notes_on_the_results": {"notes": ["Relaxing moves the nearest atoms: 4 Ti by 0.07 Å outwards on average; 2 Sc by 0.05 Å outwards.", "A learned potential (PET-OMat) gave DFT its first guess, and found no other low minimum by pushing the atoms around this vacancy."]}, "run_times": {"this_property": ["The learned potential PET-OMat, relaxations of a supercell with a vacancy (74 atoms, 1 defect position): 35 s on 16 vCPUs (Intel Xeon).", "r²SCAN relaxation in a fixed cell, 2 runs (3×3×3 k-mesh): 73 s (75 atoms, 4 steps) and 1.7 min (74 atoms, 5 steps) on 16 vCPUs (Intel Xeon).", "r²SCAN single point, 3 runs (74 atoms): from 2.4 min (3×3×3 k-mesh, spin-polarised) to 5.5 min (144 k-points) on 16 vCPUs (Intel Xeon), summing to 11 min.", "r²SCAN single point (5 atoms, 2,160 k-points): 17 s on 16 vCPUs (AMD EPYC).", "r²SCAN single point, 2 runs: 8 s (5 atoms, 405 k-points) and 84 s (74 atoms, 3×3×3 k-mesh) on 4 vCPUs (Intel Xeon).", "Together these used 4.0 vCPU-hours.", "Its runs, timed or not, include those on the perfect crystal, but not any shared ones behind its element's energy."]}}